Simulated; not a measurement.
{"formula": "SrCaRhSi", "space_group": "R3m", "property": "relaxed structure and formation energy", "method": {"name": "r²SCAN+rVV10", "program": "dft", "known_error": "On layered crystals in our tests, it missed measured formation enthalpies by 0.08 eV per atom and volumes by 1.9% on average. Its competing phases and elements may have used any of our builds. Put on one zero, their energies agreed within 0.13 meV per atom in nine of ten, but about one magnetic run in fifty ended in another state."}, "notes": ["A learned potential took the relaxation's first steps, and DFT finished it. No distortion of lower symmetry was looked for, except any that an order of spins or orbitals brings, so the crystal may be unstable against one.", "The hull is built from a list of measured and predicted phases of these elements, in the same method. Most of those were relaxed by a learned potential and then loosely by DFT, which in a few left the potential's cell as it was.", "In our tests the cohesive energies of 22 transition metals missed by 0.4 eV per atom on average, and a compound carries its elements' errors in proportion.", "The states at the Fermi level are averaged over about 0.1 eV.", "Our list of phases has no other structure of this formula, so none was compared."], "structure": {"cell": {"a": 4.118, "c": 23.892}, "sites": [["Sr", "3a", 0, 0, 0], ["Ca", "3a", 0, 0, 0.1726], ["Rh", "3a", 0, 0, 0.424], ["Si", "3a", 0, 0, 0.7583]], "relaxed_in": "r²SCAN+rVV10", "before_relaxation": {"source": "a calculated one from the Alexandria database", "space_group": "R3m", "cell": {"a": 4.145, "c": 23.864}, "sites": [["Sr", "3a", 0, 0, 0], ["Ca", "3a", 0, 0, 0.1743], ["Rh", "3a", 0, 0, 0.4252], ["Si", "3a", 0, 0, 0.7593]]}}, "values": {"formation_energy_eV_per_atom": -0.592, "energy_above_hull_meV_per_atom": 80, "cohesive_energy_eV_per_atom": 4.29, "band_gap_eV": 0.0, "states_at_fermi_level_per_eV_per_atom": 0.83, "unenhanced_sommerfeld_coefficient_mJ_per_K2_per_mol_of_atoms": 1.95, "density_g_per_cm3": 3.67, "volume_Å3_per_atom": 29.25, "magnetic_order": "none", "dimensions_of_bonding": 2, "is_polar": true, "nearest_neighbours_Å": {"Rh–Si": 2.38, "Ca–Si": 3.07, "Sr–Rh": 3.22}, "neighbours": {"Sr": "3 Rh at 3.22 Å, 3 Si at 3.23 Å, 6 Sr at 4.12 Å and 1 Ca at 4.12 Å", "Ca": "3 Si at 3.07 Å and 3 Rh at 3.08 Å", "Rh": "3 Si at 2.38 Å, 3 Ca at 3.08 Å and 3 Sr at 3.22 Å", "Si": "3 Rh at 2.38 Å, 3 Ca at 3.07 Å and 3 Sr at 3.23 Å"}, "lowest_mixture_of_other_formulas": [{"formula": "Ca3Rh2Si2", "space_group": "Pbcm", "share_of_atoms": 0.438, "formation_energy_eV_per_atom": -0.792, "structure_is_from": "Alexandria"}, {"formula": "CaRh2Si2", "space_group": "I4/mmm", "share_of_atoms": 0.312, "formation_energy_eV_per_atom": -1.04, "structure_is_from": "the Materials Project"}, {"formula": "Sr", "share_of_atoms": 0.25}], "energy_above_that_mixture_meV_per_atom": 80}, "notes_on_the_results": {"notes": ["The strongest bonds, judged by their lengths, form layers, and the shortest contact between those is Sr–Ca at 4.52 Å.", "The formation energy is relative to fcc Sr (ferromagnetic in r²SCAN+rVV10, unlike the real metal; the moments lower that metal by about 8 meV per Sr atom), fcc Ca, fcc Rh and diamond Si.", "No lower state came from starting with parallel or opposed spins."]}, "run_times": {"relaxation_and_ground_state": ["The learned potential PET-MAD, first guess at the structure, which DFT may not use (4 atoms): 11 s on 4 vCPUs (AMD EPYC).", "r²SCAN+rVV10 single point, 6 runs: from 8 s (4 atoms, 100 k-points, spin-polarised) to 15 s (8 atoms, 169 k-points, spin-polarised, light settings) on 4 vCPUs (AMD EPYC), summing to 65 s.", "r²SCAN+rVV10 single point, 2 runs (8 atoms, 196 k-points, spin-polarised, light settings): 11 to 12 s each on 16 vCPUs (AMD EPYC).", "r²SCAN+rVV10 relaxation (4 atoms, 392 k-points, 7 steps): 19 s on 4 vCPUs (AMD EPYC).", "r²SCAN+rVV10 relaxation (4 atoms, 2,048 k-points, 5 steps): 18 s on 16 vCPUs (AMD EPYC).", "r²SCAN+rVV10 single point with band energies (4 atoms, 400 k-points, bands at 213 k-points): 23 s on 4 vCPUs (AMD EPYC).", "Together these used 19 vCPU-minutes."]}}